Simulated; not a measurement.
{"material": "amorphous SiO₂/largely crystalline HfO₂ with an oxide layer of 50% Dy and 50% Sn", "family": "dipole layers between amorphous silica and largely crystalline hafnia", "design": {"dopant": "Sn", "codopant": "Dy", "share": 50}, "added_cations_1e14_per_cm2": {"Dy": 3.63, "Sn": 3.63}, "method": "Learned potentials made this structure. NEP89 quenched the two films, and PET-MAD relaxed them, and then, with every mass set to 25 u, melted the middle of the stack at 5000 K, held it at 3200 K for 4.5 ps, cooled it to 1400 K in 9 ps and then to 100 K, and relaxed it. r²SCAN in our DFT code at 500 eV (PAW, Γ point, dipole correction) then relaxed it for up to 12 steps, towards 0.12 eV/Å. Atoms tagged 0 stayed where the potentials put them, and those tagged 2 moved as one body. The undoped stacks' and crystalline oxides' values were calculated beforehand in our DFT code, with the same PAW files. A threshold shift is the vacuum step of a blank, which is the same stack with a layer of HfO₂, less this stack's. The learned potential is poor for open 4f shells, so it melted Y in place of Dy, and only the DFT relaxation tells the two apart. There Dy is trivalent, with its 4f electrons held in the core, so their levels are left out of the gap.", "check_against_measurements": "This method missed its check: for six elements, differences between mean shifts were 0.32 V off, where 0.25 was allowed and predicting no change gives 0.44. That supports a large change's direction, and not its size. The other quantities are unchecked. Measured with Dy alone, in other stacks: about −0.25 V from a 1 nm cap, of which an unknown share reached the interface (Van Elshocht et al., Journal of Vacuum Science and Technology B 27, 209, 2009). No measured shift was compared for Sn.", "limits": "There is no silicon channel, gate metal or fixed charge, and the layer was put at the interface by hand. The potentials have no explicit long-range electrostatics. PET-MAD's energies favour large dipoles more than r²SCAN's do, so it probably exaggerates differences between layers. The slab's free faces can set its gap. The melt's height is fixed by an assumed volume for each oxide, which the added thickness mostly repeats.", "note": "This is one small glass. Its step scatters from glass to glass by 0.6 to 1.2 V, depending on the layer, so only the mean of many is a prediction. A state's shares are as our DFT code divides it among the atoms, and another division would give other shares.", "caution": "Some of these results are doubtful; see the notes after them.", "zero_of_the_shifts": "The blank only adds HfO₂ to HfO₂, which should shift nothing, yet its vacuum step lies 0.26 ± 0.05 V from that of the stack with no layer, for an unknown cause. So the zero of these shifts is unsure by about that much, and those from the blank were mostly more negative than the measured ones. This layer's mean shift is negative from the blank and positive from the stack with no layer, so the calculation doesn't show which way it moves a threshold.", "threshold_shift_of_all_cells_V": {"mean": -0.231, "standard_error": 0.069, "cells": 121, "mean_from_the_stack_with_no_layer": 0.03}, "r2SCAN": {"vacuum_step_hafnia_less_silica_eV": -0.913, "slab_gap_eV": 3.058, "highest_filled_state_shares": {"O": 0.95, "Si": 0.0, "Hf": 0.04, "Sn": 0.0, "Dy": 0.0}, "lowest_empty_state_shares": {"O": 0.58, "Si": 0.05, "Hf": 0.01, "Sn": 0.35, "Dy": 0.01}, "threshold_shift_V": -0.695, "largest_force_left_eV_per_angstrom": 0.106, "dopants": {"Dy": {"effective_coordination_number": 5.52, "oxygen_bond_angstrom": 2.258, "share_of_its_oxygens_on_Si": 0.22, "share_of_its_oxygens_on_Hf": 0.78}, "Sn": {"effective_coordination_number": 4.3, "oxygen_bond_angstrom": 1.984, "share_of_its_oxygens_on_Si": 0.67, "share_of_its_oxygens_on_Hf": 0.13}}, "Si_O_Si_bridges": 40, "oxygens_on_one_Si": 16, "O_O_bonds": 0}, "structure_from_the_learned_potentials": {"cell_angstrom": [10.5, 10.5, 29.0], "elements": "O O O Si O Si O Si O O O Si Si O Si O Si O O Si O O O Si Si O O O Si Si O Si O Si O Si O Si O Si O O Si O Si O O O O Si O O O O O O O O O O Si O Si O Si O O O O O Si O Hf Hf O Hf O O O O O O Hf O Hf Hf O Hf O Hf O O O O O Hf Hf Hf O O Hf O Hf O O O O Hf Hf O O O Hf O O O Hf O O Hf O O O Hf O O O O O O Hf O Hf O O O Hf O O Hf O O Hf O O O O O O Sn O Dy O Dy O O Sn O Sn Sn Dy Dy O O O O", "tags": "1110100110100011111010010000001110010101011001001011010100111100100011102221121221221211112211121112121211212121221211222122212121112122121212211111111111111111111111", "positions_angstrom": [[2.546, 5.91, 9.845], [3.092, 1.255, 11.685], [4.549, 0.349, 9.695], [3.048, 6.274, 8.342], [5.636, 4.013, 11.165], [3.704, 4.766, 5.876], [3.866, 1.414, 7.387], [3.389, 10.427, 10.737], [7.731, 5.058, 12.257], [5.513, 8.206, 5.262], [2.258, 3.118, 15.154], [8.765, 9.824, 6.194], [5.03, 0.634, 8.204], [2.208, 0.648, 5.438], [9.884, 9.06, 11.012], [6.24, 8.074, 12.295], [5.708, 7.36, 8.909], [6.295, 8.67, 9.664], [8.488, 1.565, 9.738], [8.962, 6.721, 6.386], [7.246, 9.941, 15.053], [8.94, 5.704, 7.665], [10.147, 10.12, 5.35], [4.783, 4.168, 12.542], [7.987, 1.631, 8.181], [7.657, 6.452, 5.415], [0.04, 3.918, 8.822], [5.44, 9.821, 7.312], [5.764, 9.775, 5.705], [8.961, 4.293, 8.462], [2.779, 6.755, 12.876], [6.984, 8.897, 11.14], [0.497, 1.39, 8.833], [3.611, 1.467, 5.786], [2.461, 5.691, 5.273], [5.656, 9.582, 15.474], [8.666, 0.412, 7.384], [8.432, 1.012, 11.273], [1.766, 6.825, 7.52], [0.814, 10.303, 8.922], [6.324, 6.992, 7.459], [8.072, 4.378, 9.825], [2.516, 2.701, 11.282], [6.371, 1.542, 8.254], [6.106, 6.777, 5.854], [7.128, 0.019, 11.403], [8.414, 3.063, 7.532], [5.112, 5.533, 5.45], [2.07, 10.117, 9.88], [1.471, 6.856, 5.911], [3.737, 9.145, 11.576], [6.166, 6.177, 9.973], [4.819, 0.511, 5.11], [10.458, 5.444, 11.305], [8.879, 8.308, 6.79], [3.22, 3.849, 12.166], [3.632, 4.993, 7.497], [3.628, 3.132, 5.464], [10.123, 9.361, 9.436], [0.804, 2.769, 11.218], [6.904, 4.985, 10.809], [5.122, 5.674, 13.235], [1.202, 9.896, 5.856], [1.726, 8.403, 5.377], [0.669, 3.333, 15.208], [1.096, 9.805, 7.461], [4.09, 7.516, 8.54], [7.354, 10.024, 5.378], [8.497, 2.302, 12.255], [2.536, 2.93, 9.646], [0.908, 2.774, 9.503], [10.402, 6.494, 5.644], [4.085, 9.406, 23.456], [9.342, 9.402, 23.468], [5.232, 0.653, 23.89], [2.971, 9.443, 19.748], [4.198, 4.131, 19.893], [0.306, 2.401, 22.072], [5.327, 4.322, 16.094], [5.558, 5.905, 22.071], [5.228, 4.156, 23.885], [4.613, 6.097, 18.24], [4.081, 5.903, 23.456], [8.088, 2.402, 21.885], [5.598, 7.767, 18.548], [1.423, 0.653, 22.354], [7.068, 2.152, 18.058], [0.595, 7.496, 18.398], [7.165, 9.373, 18.221], [0.514, 4.08, 18.579], [0.309, 9.403, 22.073], [8.083, 5.905, 21.885], [1.704, 0.641, 20.156], [0.213, 4.441, 16.385], [6.892, 0.651, 20.2], [1.418, 7.652, 22.35], [5.56, 0.676, 18.464], [3.085, 2.427, 19.73], [1.652, 7.65, 20.205], [2.792, 0.658, 23.829], [8.116, 8.746, 16.426], [10.485, 7.648, 23.883], [3.196, 5.915, 19.768], [5.228, 7.654, 23.887], [4.558, 9.14, 14.389], [9.456, 0.594, 19.754], [8.046, 0.654, 23.847], [8.353, 5.824, 19.792], [4.083, 2.403, 23.458], [4.417, 2.316, 17.97], [2.831, 5.9, 21.867], [7.398, 5.88, 17.941], [1.419, 4.151, 22.351], [2.837, 9.414, 21.868], [1.819, 5.873, 18.27], [5.563, 9.406, 22.077], [8.338, 2.384, 19.713], [5.978, 8.268, 16.43], [2.788, 4.155, 23.824], [9.34, 2.399, 23.468], [0.303, 5.9, 22.068], [9.588, 2.579, 18.053], [8.043, 7.654, 23.842], [6.673, 4.154, 22.367], [10.485, 4.15, 23.886], [8.032, 3.924, 15.502], [2.836, 2.401, 21.867], [10.438, 1.927, 15.557], [2.789, 7.655, 23.819], [9.245, 10.293, 16.934], [8.317, 9.488, 19.874], [6.946, 7.571, 20.174], [9.337, 5.9, 23.467], [4.183, 7.731, 20.075], [8.042, 4.153, 23.841], [8.092, 9.411, 21.886], [8.945, 5.583, 16.464], [10.489, 0.65, 23.888], [7.706, 6.546, 15.164], [6.678, 0.655, 22.371], [5.362, 3.23, 13.731], [5.562, 2.404, 22.078], [6.673, 7.654, 22.368], [1.778, 2.512, 18.177], [0.07, 4.041, 13.861], [4.459, 9.427, 18.285], [9.824, 5.751, 18.355], [1.581, 9.253, 18.142], [9.479, 7.879, 19.58], [4.402, 7.849, 12.901], [9.709, 0.058, 11.65], [0.476, 0.726, 18.103], [9.757, 7.53, 16.596], [5.716, 4.206, 18.264], [7.029, 4.183, 20.137], [8.485, 8.263, 11.121], [1.529, 6.57, 11.401], [0.618, 8.277, 11.646], [6.515, 4.97, 14.625], [9.535, 3.999, 12.229], [4.186, 2.529, 15.654], [8.419, 1.754, 16.164], [1.708, 4.135, 20.243], [5.251, 0.497, 16.223], [4.212, 0.716, 19.972], [9.526, 4.067, 20.073]]}, "structure_after_r2SCAN": {"cell_angstrom": [10.5, 10.5, 29.0], "elements": "O O O Si O Si O Si O O O Si Si O Si O Si O O Si O O O Si Si O O O Si Si O Si O Si O Si O Si O Si O O Si O Si O O O O Si O O O O O O O O O O Si O Si O Si O O O O O Si O Hf Hf O Hf O O O O O O Hf O Hf Hf O Hf O Hf O O O O O Hf Hf Hf O O Hf O Hf O O O O Hf Hf O O O Hf O O O Hf O O Hf O O O Hf O O O O O O Hf O Hf O O O Hf O O Hf O O Hf O O O O O O Sn O Dy O Dy O O Sn O Sn Sn Dy Dy O O O O", "tags": "1110100110100011111010010000001110010101011001001011010100111100100011102221121221221211112211121112121211212121221211222122212121112122121212211111111111111111111111", "positions_angstrom": [[2.531, 5.902, 9.835], [3.084, 1.226, 11.693], [4.52, 0.343, 9.682], [3.048, 6.274, 8.342], [5.577, 3.979, 11.084], [3.704, 4.766, 5.876], [3.866, 1.414, 7.387], [3.349, 10.417, 10.708], [7.653, 5.062, 12.198], [5.513, 8.206, 5.262], [2.032, 3.015, 15.063], [8.765, 9.824, 6.194], [5.03, 0.634, 8.204], [2.208, 0.648, 5.438], [9.827, 9.054, 11.0], [6.158, 8.071, 12.28], [5.697, 7.363, 8.9], [6.277, 8.671, 9.649], [8.474, 1.55, 9.736], [8.962, 6.721, 6.386], [6.996, 9.883, 14.941], [8.94, 5.704, 7.665], [10.147, 10.12, 5.35], [4.709, 4.128, 12.451], [7.987, 1.631, 8.181], [7.657, 6.452, 5.415], [0.04, 3.918, 8.822], [5.44, 9.821, 7.312], [5.764, 9.775, 5.705], [8.961, 4.293, 8.462], [2.682, 6.722, 12.836], [6.93, 8.889, 11.139], [0.425, 1.398, 8.764], [3.611, 1.467, 5.786], [2.461, 5.691, 5.273], [5.415, 9.529, 15.363], [8.666, 0.412, 7.384], [8.371, 0.994, 11.266], [1.766, 6.825, 7.52], [0.757, 10.32, 8.903], [6.324, 6.992, 7.459], [8.04, 4.362, 9.8], [2.461, 2.647, 11.256], [6.371, 1.542, 8.254], [6.106, 6.777, 5.854], [7.067, 0.01, 11.392], [8.414, 3.063, 7.532], [5.112, 5.533, 5.45], [1.999, 10.192, 9.882], [1.471, 6.856, 5.911], [3.672, 9.067, 11.445], [6.122, 6.168, 9.948], [4.819, 0.511, 5.11], [10.404, 5.386, 11.245], [8.879, 8.308, 6.79], [3.141, 3.837, 12.1], [3.632, 4.993, 7.497], [3.628, 3.132, 5.464], [10.074, 9.373, 9.426], [0.759, 2.703, 11.19], [6.846, 4.964, 10.762], [5.024, 5.634, 13.136], [1.202, 9.896, 5.856], [1.726, 8.403, 5.377], [0.446, 3.244, 15.152], [1.096, 9.805, 7.461], [4.09, 7.516, 8.54], [7.354, 10.024, 5.378], [8.4, 2.294, 12.226], [2.502, 2.869, 9.621], [0.875, 2.742, 9.486], [10.402, 6.494, 5.644], [3.776, 9.295, 23.334], [9.033, 9.29, 23.346], [4.923, 0.542, 23.768], [2.677, 9.348, 19.625], [3.902, 4.029, 19.781], [-0.003, 2.29, 21.949], [5.045, 4.261, 16.009], [5.248, 5.794, 21.949], [4.919, 4.045, 23.763], [4.331, 5.999, 18.134], [3.772, 5.792, 23.333], [7.779, 2.29, 21.763], [5.304, 7.672, 18.431], [1.114, 0.542, 22.231], [6.78, 2.048, 17.933], [0.319, 7.403, 18.287], [6.895, 9.262, 18.09], [0.229, 3.968, 18.484], [-0.0, 9.292, 21.951], [7.774, 5.794, 21.762], [1.403, 0.536, 20.026], [-0.02, 4.342, 16.327], [6.594, 0.54, 20.073], [1.109, 7.541, 22.227], [5.273, 0.582, 18.356], [2.788, 2.321, 19.613], [1.362, 7.543, 20.087], [2.483, 0.547, 23.706], [7.858, 8.651, 16.296], [10.176, 7.536, 23.761], [2.904, 5.819, 19.65], [4.918, 7.542, 23.764], [4.314, 9.129, 14.268], [9.162, 0.487, 19.606], [7.737, 0.542, 23.724], [8.058, 5.718, 19.684], [3.773, 2.292, 23.336], [4.131, 2.222, 17.849], [2.522, 5.788, 21.744], [7.126, 5.762, 17.828], [1.11, 4.04, 22.228], [2.528, 9.303, 21.746], [1.534, 5.774, 18.158], [5.254, 9.295, 21.954], [8.047, 2.279, 19.593], [5.703, 8.191, 16.289], [2.479, 4.043, 23.702], [9.031, 2.288, 23.346], [-0.006, 5.789, 21.946], [9.287, 2.482, 17.933], [7.734, 7.543, 23.719], [6.364, 4.043, 22.245], [10.176, 4.039, 23.763], [7.805, 3.849, 15.421], [2.526, 2.29, 21.745], [10.186, 1.852, 15.469], [2.48, 7.544, 23.696], [8.983, 10.19, 16.807], [8.026, 9.388, 19.759], [6.65, 7.464, 20.049], [9.028, 5.788, 23.345], [3.894, 7.641, 19.952], [7.733, 4.041, 23.719], [7.783, 9.3, 21.763], [8.715, 5.492, 16.399], [10.18, 0.539, 23.766], [7.469, 6.479, 15.102], [6.368, 0.543, 22.248], [5.256, 3.189, 13.653], [5.253, 2.292, 21.955], [6.363, 7.543, 22.246], [1.485, 2.408, 18.061], [-0.108, 4.036, 13.831], [4.174, 9.336, 18.163], [9.554, 5.655, 18.282], [1.301, 9.149, 18.025], [9.192, 7.794, 19.456], [4.302, 7.808, 12.814], [9.645, 0.042, 11.657], [0.194, 0.617, 17.971], [9.498, 7.426, 16.503], [5.421, 4.1, 18.182], [6.735, 4.075, 20.019], [8.429, 8.259, 11.119], [1.449, 6.535, 11.357], [0.558, 8.25, 11.613], [6.287, 4.91, 14.614], [9.413, 3.995, 12.185], [3.965, 2.443, 15.549], [8.15, 1.657, 16.072], [1.419, 4.031, 20.13], [5.008, 0.429, 16.123], [3.92, 0.619, 19.856], [9.229, 3.952, 19.97]]}, "notes_on_the_results": {"known_limit": "Where our DFT code holds a lanthanide's 4f shell in the core, it uses pslibrary's PAW files with an added f projector. That projector was set by agreement with VASP, so a repeat in VASP isn't wholly independent. "}, "run_times": ["melt and quench of 2 cells with the learned potential PET-MAD, 64 runs (166 atoms): 2,540 to 7,335 s each on 4 vCPUs (AMD EPYC, Intel Xeon).", "r²SCAN relaxation in our DFT code, 127 runs (166 atoms): 110 to 2,167 s each on 16 vCPUs (AMD EPYC, Intel Xeon).", "HSE06 single point in our DFT code, 3 runs (166 atoms): 571 to 743 s each on 16 vCPUs (AMD EPYC)."]}